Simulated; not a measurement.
{"formula": "RhHf2N2", "space_group": "I4/mmm", "property": "electric field gradients and quadrupole couplings", "method": {"name": "r²SCAN", "program": "dft", "known_error": "In our tests on 74 crystals, 83 quadrupole couplings of various elements lay typically 10% from the measured ones, and within 25% four times in five, though small ones can be far off."}, "notes": ["The gradients are for atoms at rest. Vzz is the tensor's principal value of largest size. A coupling is the size of eQVzz/h, for the isotope's tabulated quadrupole moment Q (Stone, IAEA, INDC(NDS)-0833, 2021).", "Spin–orbit coupling is left out, which can move the gradients at and beside Hf. In our tests it moved some heavy elements' by next to nothing, and Bi's in Bi₂Se₃ by over half."], "caution": "Some of these results are doubtful; see the notes after them.", "values": {"sites": {"Rh": {"Vzz_1e21_V_per_m2": 7.24, "asymmetry": 0.0}, "Hf": {"Vzz_1e21_V_per_m2": 8.58, "asymmetry": 0.0, "isotope": "177Hf", "quadrupole_coupling_size_MHz": 699, "highest_NQR_line_MHz": 150}, "N": {"Vzz_1e21_V_per_m2": 3.07, "asymmetry": 0.0, "Vzz_axis": "along c (along its bonds to Hf and Rh)", "isotope": "14N", "quadrupole_coupling_size_MHz": 1.52, "highest_NQR_line_MHz": 1.14}}}, "structure": {"cell": {"a": 3.16, "c": 12.286}, "sites": [["Rh", "2a", 0, 0, 0], ["Hf", "4e", 0, 0, 0.3514], ["N", "4e", 0, 0, 0.1708]], "relaxed_in": "r²SCAN", "starting_structure": "a guess, made by putting other elements into another crystal's structure, and relaxing or resizing it with learned potentials"}, "ground_state": {"method": "r²SCAN", "program": "dft", "energy_above_hull_meV_per_atom": 0, "magnetic_order": "none"}, "notes_on_the_results": {"notes": ["By Löwdin's projections, N's p orbital along the axis of Vzz holds 1.35 electrons, and the two across it 1.46 each on average. These counts move charge from anions to cations, so they compare only between sites with like neighbours, and to about 0.03 electron. In our tests an imbalance of under 0.2 electron followed the gradient poorly.", "At Rh and Hf, a coarser mesh of k-points may change the gradient by up to a quarter, or by 0.04 × 10²¹ V/m² where it is small."]}, "run_times": {"this_property": ["r²SCAN single point with electric field gradients, 2 runs (5 atoms): 17 s (3,087 k-points) and 29 s (6,561 k-points) on 4 vCPUs (AMD EPYC).", "r²SCAN single point (5 atoms, 1,600 k-points): 13 s on 4 vCPUs (AMD EPYC).", "Together these used 3.9 vCPU-minutes."]}}